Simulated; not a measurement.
{"material": "Fm-3m HfC(100) on P4/mmm TiAl(110)", "family": "joints between two conductors", "design": {"substrate": "TiAl", "film": "HfC", "fit": 1}, "method": "One abrupt interface between two stoichiometric slabs in vacuum, at 0 K, with the film strained to the substrate. Indices are on the axes of each space group's standard setting. Each crystal was relaxed beforehand in r²SCAN+rVV10 in VASP. The learned potential PET-MAD ranked its faces and endings, and with D3 chose the arrangement, and but for magnetic metals and some other magnets set the film's thinning and inner displacements and each slab's far face, which DFT holds as they are. r²SCAN+rVV10 in our DFT code (PAW, 480 eV, dipole correction) relaxed up to 6 Å on each side of the interface, and the same atoms of each slab alone, for up to three pairs of endings. The values are those of the pair with the highest work of separation less the cost of its two cuts, which is the potential's less what the bare slabs gain in DFT.", "check_against_measurements": {"summary": "The works were compared with published values for 30 pairs. The 6 pairs of solid elements, whose values rest on estimated surface energies, were 0.27 J/m² off (root mean square), but the 24 of a metal on a carbide, nitride or boride, mostly measured as liquid drops and then raised by 28% (the median by which the solid metals' calculated surface energies exceed their liquids' measured surface tensions), were 1.3 J/m² too high on average, and their differences hardly beat predicting none (1.15 against 1.26 J/m²). The work functions of 41 faces, nearly all of elements, were 0.31 eV off, and 0.11 eV too low on average. Works between other compounds, and the distance, are unchecked. About a fifth of the library was added after this comparison: most of its magnets, ordered alloys and semimetals, every crystal of over 24 atoms, and those with Pr, Nd or a noble gas.", "properties": {"work of separation": {"bar": "missed, with an error in a change of 1.18 J/m², against a bar of 0.45 and 1.44 for predicting no change", "least_change_taken_as_resolved": "1.45 J/m²"}, "contact potential": {"bar": "missed, with an error in a change of 0.41 eV, against a bar of 0.30 and 0.82 for predicting no change", "least_change_taken_as_resolved": "0.45 eV"}}}, "warnings": ["Nothing tests how far the two crystals would react in time, or whether this interface could be grown. Other faces, endings or oxygen contents can give very different values."], "substrate": {"formula": "TiAl", "space_group": "P4/mmm", "lattice_lengths_A": [2.806, 2.806, 4.061], "face": "(110)", "cells_in_the_ending": 1, "outer_planes_before_relaxing": "TiAl, TiAl at 2.0 Å", "on_the_relaxed_bare_face": "each element's outermost atom lies at a depth of 0.0 Å for Al and 0.0 Å for Ti", "bare_work_function_eV": 4.2}, "film": {"formula": "HfC", "space_group": "Fm-3m", "lattice_lengths_A": [4.632, 4.632, 4.632], "face": "(100)", "cells_in_the_ending": 1, "outer_planes_before_relaxing": "HfC, HfC at 2.3 Å", "on_the_relaxed_bare_face": "each element's outermost atom lies at a depth of 0.0 Å for C and 0.1 Å for Hf", "note": "The lattice lengths are the unstrained crystal's, and the bare levels the strained film's.", "bare_work_function_eV": 4.15}, "fit": "8 cells of HfC(100) on 5 of TiAl(110), with [010] along [2-21], in 80.6 Å² and 140 atoms; the film is strained by −2.0% and −4.2% in the plane and +1.1% along its normal", "values": {"work_of_separation_J_per_m2": 2.23, "shortest_distance_across_A": 2.13, "contact_potential_eV": -0.05}, "standard_errors": {}, "definitions": {"work_of_separation_J_per_m2": "The energy to part the interface into two relaxed slabs, with the film still strained.", "shortest_distance_across_A": "The shortest distance between an atom of the substrate and one of the film.", "contact_potential_eV": "The film's work function less the substrate's, on the bare faces that join."}, "search": ["the learned potential PET-MAD, with D3's dispersion, relaxed 32 placings, and has a work of separation of 2.75 J/m² for this one", "TiAl ends, before relaxing and in one cell of its face, in TiAl, TiAl at 2.0 Å", "HfC ends, before relaxing and in one cell of its face, in HfC, HfC at 2.3 Å", "TiAl's (110) is (100) on the fcc-like axes that are often used for it"], "other_endings": [], "bonding": "shortest distance across 2.13 Å (C–Al, the film's atom first); contacts within 1.17 times their covalent radii and 0.7 Å of both atoms' shortest: C–Al 3.7 per nm² at 2.13–2.30 Å, C–Ti 8.7 per nm² at 2.21–2.45 Å, Hf–Ti 7.4 per nm² at 2.73–3.09 Å, Hf–Al 6.2 per nm² at 2.76–3.39 Å", "structure": {"cell_A": [[-7.937, 4.061, 0.0], [-3.969, -8.123, 0.0], [0.0, 0.0, 34.56]], "symbols": "Ti Al Ti Al Ti Al Ti Al Ti Al Ti Al Ti Al Ti Al Ti Al Ti Al Ti Al Ti Al Ti Al Ti Al Ti Al Ti Al Ti Al Ti Al Ti Al Ti Al Ti Al Ti Al Ti Al Ti Al Ti Al Ti Al Ti Al Ti Al Ti Al Ti Al Hf C Hf C Hf C Hf C Hf C Hf C Hf C Hf C Hf C Hf C Hf C Hf C Hf C Hf C Hf C Hf C Hf C Hf C Hf C Hf C Hf C Hf C Hf C Hf C Hf C Hf C Hf C Hf C Hf C Hf C Hf C Hf C Hf C Hf C Hf C Hf C Hf C Hf C Hf C Hf C", "substrate_atoms": 60, "positions_from_the_learned_potential_A": [[-5.96, -4.06, 6.54], [-3.97, -2.03, 6.54], [-7.94, -4.06, 8.51], [-5.95, -2.03, 8.47], [-5.95, -4.06, 10.48], [-7.94, -2.03, 10.47], [-7.92, -4.07, 12.42], [-5.95, -2.05, 12.44], [-5.93, -4.09, 14.43], [-7.93, -2.03, 14.38], [-8.05, -3.78, 16.44], [-5.85, -2.22, 16.32], [-5.96, -0.0, 6.54], [-3.97, 2.03, 6.54], [-7.94, -0.0, 8.51], [-5.95, 2.03, 8.47], [-5.95, -0.0, 10.48], [-7.94, 2.03, 10.47], [-7.94, 0.0, 12.42], [-5.95, 2.03, 12.43], [-5.96, -0.03, 14.38], [-7.94, 2.03, 14.39], [-7.95, 0.0, 16.47], [-5.88, 2.05, 16.23], [-1.99, -4.06, 6.54], [-7.94, 2.03, 6.54], [-3.97, -4.06, 8.51], [-1.98, -2.03, 8.47], [-1.98, -4.06, 10.48], [-3.97, -2.03, 10.47], [-3.97, -4.08, 12.43], [-1.99, -2.01, 12.44], [-1.98, -4.02, 14.38], [-3.97, -2.03, 14.36], [-3.69, -4.01, 16.42], [-2.08, -1.83, 16.34], [-1.99, -0.0, 6.54], [-3.97, -6.09, 6.54], [-3.97, -0.0, 8.51], [-5.95, -6.09, 8.47], [-1.98, -0.0, 10.48], [-3.97, 2.03, 10.47], [-3.97, 0.01, 12.43], [-5.95, -6.09, 12.45], [-2.01, 0.03, 14.43], [-7.91, -6.07, 14.47], [-4.26, -0.05, 16.41], [-5.97, -6.09, 16.58], [-9.93, -4.06, 6.54], [-7.94, -2.03, 6.54], [-7.94, 4.06, 8.51], [-9.92, -2.03, 8.47], [-9.92, -4.06, 10.48], [-3.97, -6.09, 10.47], [-3.98, -8.11, 12.42], [-9.93, -2.03, 12.44], [-9.92, -4.06, 14.31], [-4.0, -6.11, 14.46], [-7.81, 3.81, 16.43], [-9.98, -2.04, 16.2], [-4.0, -7.12, 27.93], [-3.01, -5.09, 28.02], [-3.01, -5.08, 25.64], [-4.0, -7.12, 25.7], [-4.0, -7.11, 23.34], [-3.01, -5.08, 23.34], [-3.02, -5.06, 21.05], [-3.99, -7.1, 20.99], [-3.97, -7.03, 18.8], [-3.04, -5.01, 18.5], [-7.97, -5.08, 27.93], [-6.98, -3.06, 28.02], [-6.98, -3.05, 25.64], [-7.97, -5.09, 25.7], [-7.97, -5.08, 23.34], [-6.98, -3.05, 23.34], [-6.99, -3.06, 21.05], [-7.98, -5.1, 20.99], [-8.0, -5.17, 18.8], [-7.03, -3.06, 18.44], [-8.96, -2.04, 27.93], [-7.97, -0.01, 28.02], [-7.97, -0.01, 25.64], [-8.96, -2.04, 25.7], [-8.96, -2.04, 23.34], [-7.97, -0.01, 23.34], [-7.97, -0.01, 21.06], [-8.97, -2.04, 20.99], [-8.97, -2.03, 18.79], [-7.97, -0.01, 18.61], [-2.02, -3.05, 27.93], [-1.03, -1.03, 28.02], [-1.02, -1.02, 25.64], [-2.02, -3.06, 25.7], [-2.02, -3.05, 23.34], [-1.03, -1.02, 23.34], [-1.01, -1.02, 21.06], [-2.03, -3.04, 20.98], [-2.0, -3.07, 18.79], [-0.98, -1.02, 18.42], [-4.99, -4.07, 27.93], [-4.0, -2.04, 28.02], [-4.0, -2.04, 25.64], [-4.99, -4.07, 25.7], [-4.99, -4.07, 23.34], [-4.0, -2.04, 23.34], [-4.0, -2.04, 21.14], [-5.0, -4.04, 20.97], [-5.09, -4.07, 18.75], [-4.0, -2.04, 17.73], [-5.99, -1.02, 27.93], [-4.99, 1.01, 28.02], [-4.99, 1.01, 25.64], [-5.99, -1.02, 25.7], [-5.99, -1.02, 23.34], [-4.99, 1.01, 23.34], [-4.98, 0.98, 21.05], [-5.98, -1.04, 20.98], [-6.0, -1.01, 18.79], [-4.96, 0.94, 18.48], [-6.98, 2.02, 27.93], [-9.95, -4.07, 28.02], [-9.95, -4.07, 25.64], [-6.98, 2.02, 25.7], [-6.98, 2.02, 23.34], [-9.95, -4.07, 23.34], [-9.96, -4.07, 21.08], [-6.97, 2.02, 20.99], [-6.97, 2.02, 18.8], [-9.96, -4.07, 18.33], [-3.01, -0.01, 27.93], [-5.99, -6.1, 28.02], [-5.99, -6.1, 25.64], [-3.01, -0.01, 25.7], [-3.01, -0.01, 23.34], [-5.99, -6.1, 23.34], [-5.99, -6.1, 21.05], [-3.0, -0.03, 20.97], [-2.91, -0.0, 18.76], [-5.99, -6.1, 18.69]], "relaxed_positions_A": [[-5.96, -4.06, 6.54], [-3.97, -2.03, 6.54], [-7.94, -4.06, 8.51], [-5.95, -2.03, 8.47], [-5.95, -4.06, 10.48], [-7.94, -2.03, 10.47], [-7.91, -4.08, 12.4], [-5.94, -2.05, 12.45], [-5.9, -4.12, 14.46], [-7.91, -2.04, 14.38], [-7.95, -3.81, 16.44], [-5.77, -2.21, 16.34], [-5.96, -0.0, 6.54], [-3.97, 2.03, 6.54], [-7.94, -0.0, 8.51], [-5.95, 2.03, 8.47], [-5.95, -0.0, 10.48], [-7.94, 2.03, 10.47], [-7.94, 0.0, 12.41], [-5.96, 2.03, 12.43], [-5.95, -0.01, 14.37], [-7.97, 2.04, 14.39], [-7.95, -0.01, 16.46], [-5.94, 2.11, 16.19], [-1.99, -4.06, 6.54], [-7.94, 2.03, 6.54], [-3.97, -4.06, 8.51], [-1.98, -2.03, 8.47], [-1.98, -4.06, 10.48], [-3.97, -2.03, 10.47], [-3.97, -4.1, 12.42], [-2.0, -2.01, 12.45], [-1.99, -4.04, 14.38], [-3.97, -2.03, 14.37], [-3.66, -4.1, 16.48], [-2.17, -1.84, 16.36], [-1.99, -0.0, 6.54], [-3.97, -6.09, 6.54], [-3.97, -0.0, 8.51], [-5.95, -6.09, 8.47], [-1.98, -0.0, 10.48], [-3.97, 2.03, 10.47], [-3.97, 0.03, 12.42], [-5.95, -6.09, 12.47], [-2.04, 0.05, 14.46], [-7.92, -6.06, 14.48], [-4.3, 0.03, 16.47], [-5.97, -6.1, 16.63], [-9.93, -4.06, 6.54], [-7.94, -2.03, 6.54], [-7.94, 4.06, 8.51], [-9.92, -2.03, 8.47], [-9.92, -4.06, 10.48], [-3.97, -6.09, 10.47], [-3.99, -8.1, 12.4], [-9.91, -2.03, 12.44], [-9.92, -4.07, 14.28], [-3.99, -6.13, 14.47], [-7.91, 3.83, 16.43], [-9.93, -2.1, 16.16], [-4.0, -7.12, 28.01], [-3.01, -5.09, 28.11], [-3.01, -5.09, 25.73], [-4.0, -7.12, 25.79], [-4.0, -7.12, 23.43], [-3.01, -5.09, 23.43], [-3.01, -5.07, 21.12], [-4.0, -7.11, 21.07], [-3.98, -7.04, 18.86], [-3.05, -5.01, 18.63], [-7.97, -5.09, 28.01], [-6.98, -3.06, 28.11], [-6.98, -3.06, 25.73], [-7.97, -5.09, 25.79], [-7.97, -5.09, 23.43], [-6.98, -3.06, 23.43], [-6.99, -3.06, 21.13], [-7.98, -5.1, 21.06], [-8.0, -5.17, 18.86], [-7.03, -3.08, 18.52], [-8.96, -2.04, 28.01], [-7.97, -0.01, 28.11], [-7.97, -0.01, 25.73], [-8.96, -2.04, 25.79], [-8.96, -2.04, 23.43], [-7.97, -0.01, 23.43], [-7.97, -0.01, 21.11], [-8.96, -2.04, 21.05], [-8.98, -2.03, 18.81], [-7.97, -0.01, 18.67], [-2.02, -3.06, 28.01], [-1.03, -1.03, 28.11], [-1.03, -1.03, 25.73], [-2.02, -3.06, 25.79], [-2.02, -3.06, 23.43], [-1.03, -1.03, 23.43], [-1.01, -1.03, 21.14], [-2.02, -3.04, 21.05], [-2.0, -3.06, 18.83], [-0.98, -1.01, 18.5], [-4.99, -4.07, 28.01], [-4.0, -2.04, 28.11], [-4.0, -2.04, 25.73], [-5.0, -4.07, 25.79], [-4.99, -4.07, 23.43], [-4.0, -2.04, 23.43], [-4.0, -2.04, 21.22], [-5.0, -4.05, 21.06], [-5.08, -4.08, 18.83], [-4.0, -2.04, 17.75], [-5.99, -1.03, 28.01], [-4.99, 1.0, 28.11], [-4.99, 1.01, 25.73], [-5.99, -1.03, 25.79], [-5.99, -1.03, 23.43], [-4.99, 1.0, 23.43], [-4.99, 0.98, 21.12], [-5.98, -1.04, 21.04], [-6.0, -1.02, 18.82], [-4.95, 0.93, 18.61], [-6.98, 2.02, 28.01], [-9.96, -4.07, 28.11], [-9.95, -4.07, 25.73], [-6.98, 2.02, 25.79], [-6.98, 2.02, 23.43], [-9.96, -4.07, 23.43], [-9.96, -4.07, 21.13], [-6.98, 2.02, 21.05], [-6.97, 2.01, 18.82], [-9.96, -4.07, 18.6], [-3.01, -0.01, 28.01], [-5.99, -6.11, 28.11], [-5.99, -6.1, 25.73], [-3.01, -0.01, 25.79], [-3.01, -0.01, 23.43], [-5.99, -6.1, 23.43], [-5.99, -6.1, 21.13], [-3.0, -0.03, 21.06], [-2.92, -0.01, 18.83], [-5.99, -6.1, 18.76]], "largest_force_eV_per_A": 0.046}, "run_times": ["structure search with the learned potential PET-MAD and D3 (140 atoms): 145 s on 16 vCPUs (Intel Xeon).", "r²SCAN+rVV10 relaxation of a slab in our DFT code, 3 runs (60 to 140 atoms): 32 to 285 s each on 16 vCPUs (AMD EPYC).", "r²SCAN+rVV10 single point of a slab in our DFT code, 3 runs (60 to 140 atoms): 38 to 384 s each on 16 vCPUs (AMD EPYC, Intel Xeon)."]}